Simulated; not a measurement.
{"series": "added Br, on bare Ge(100), with buckled dimers (p(2×2))", "what_changes": "the coverage", "about": "These values are gathered from the members' own records, and the series may have further members that aren't given here. A pair of members is compared in the methods that have both. The methods disagree on it if two put it in opposite orders, each by more than any stated margin, and it's otherwise too close to tell if one is within that margin. Signs are counted likewise. A percentage is null where the mean size is within the margin. Agreement between methods doesn't show that they're right.", "quantities": [{"quantity": "the mean energy of 1/2 Br₂(g) → Br(surface), in eV", "methods_and_checks": ["r²SCAN+rVV10, on the lowest structures that a search on learned potentials and DFT's relaxations found. A mean or a change counts from the starting surface. RPBE, rev-vdW-DF2 and HSE06 are single points on the r²SCAN+rVV10 structures and lattice, and of those only rev-vdW-DF2 has dispersion. The cell keeps the untreated lattice, so a modified layer can be strained. Energies have no zero-point, thermal or spin–orbit terms, and none is a barrier. Against measurements, r²SCAN+rVV10 overbound atoms on metals by a mean 12% of their bonds (28% for halogens), where RPBE erred by 5%, and its shifts of levels were off by 38%. Both missed our marks. No binding energy was checked on a semiconductor."], "members": [{"member": "1.6 per nm², or 1/4 for each (1×1) cell of the unreconstructed face", "note": "The added atoms lie on the surface, and break none of its back bonds.", "r²SCAN+rVV10": -2.02, "RPBE": -1.55, "rev-vdW-DF2": -1.78, "HSE06": -1.84}, {"member": "3.1 per nm², or 1/2 for each (1×1) cell of the unreconstructed face", "note": "The added atoms lie on the surface, and break none of its back bonds.", "r²SCAN+rVV10": -2.01, "RPBE": -1.52, "rev-vdW-DF2": -1.76, "HSE06": -1.82}, {"member": "4.7 per nm², or 3/4 for each (1×1) cell of the unreconstructed face", "note": "The added atoms lie on the surface, and break none of its back bonds.", "r²SCAN+rVV10": -2.0, "RPBE": -1.48, "rev-vdW-DF2": -1.74, "HSE06": -1.8}, {"member": "6.3 per nm², or 1 for each (1×1) cell of the unreconstructed face", "note": "The added atoms lie on the surface, and break none of its back bonds.", "r²SCAN+rVV10": -1.99, "RPBE": -1.43, "rev-vdW-DF2": -1.71, "HSE06": -1.77}, {"member": "7.8 per nm², or 5/4 for each (1×1) cell of the unreconstructed face", "note": "Back bonds broken in the cell: 3. Added atoms that lie beneath a neighbour: 0. Atoms other than H, N, O, S and halogens that lie over 1.2 Å from the starting places that they best match: 2 Ge (up to 2.8 Å; 1 lifted by over 1.5 Å, and at most 2.4). New bonds among the surface's own atoms: 2 Ge–Ge.", "r²SCAN+rVV10": -1.69, "RPBE": -1.15, "rev-vdW-DF2": -1.48, "HSE06": -1.44}, {"member": "9.4 per nm², or 3/2 for each (1×1) cell of the unreconstructed face", "note": "Back bonds broken in the cell: 5. Added atoms that lie beneath a neighbour: 0. Atoms other than H, N, O, S and halogens that lie over 1.2 Å from the starting places that they best match: 2 Ge (up to 6.3 Å; 1 lifted by over 1.5 Å, and at most 3.7). New bonds among the surface's own atoms: 3 Ge–Ge.", "r²SCAN+rVV10": -1.6, "RPBE": -1.06, "rev-vdW-DF2": -1.4, "HSE06": -1.35}, {"member": "12.5 per nm², or 2 for each (1×1) cell of the unreconstructed face", "note": "Back bonds broken in the cell: 8. Added atoms that lie beneath a neighbour: 0. Atoms other than H, N, O, S and halogens that lie over 1.2 Å from the starting places that they best match: 4 Ge (up to 3.7 Å; 4 lifted by over 1.5 Å, and at most 3.0). New bonds among the surface's own atoms: 4 Ge–Ge.", "r²SCAN+rVV10": -1.49, "RPBE": -0.95, "rev-vdW-DF2": -1.32, "HSE06": -1.23}], "agreement": {"margin": 0.03, "all methods": {"on_each_member's_sign": {"agree": 7, "disagree": 0}, "on_each_pair's_order": {"agree": 15, "disagree": 0, "too_close_to_tell": 6}}, "RPBE against r²SCAN+rVV10": {"on_each_member's_sign": {"agree": 7, "disagree": 0}, "on_each_pair's_order": {"agree": 15, "disagree": 0, "too_close_to_tell": 6}, "mean_difference": 0.523, "mean_absolute_difference_as_percent_of_the_mean_size": 28.6, "mean_absolute_difference_in_changes_between_members_as_percent_of_their_mean_size": 14.3}, "rev-vdW-DF2 against r²SCAN+rVV10": {"on_each_member's_sign": {"agree": 7, "disagree": 0}, "on_each_pair's_order": {"agree": 15, "disagree": 0, "too_close_to_tell": 6}, "mean_difference": 0.23, "mean_absolute_difference_as_percent_of_the_mean_size": 12.6, "mean_absolute_difference_in_changes_between_members_as_percent_of_their_mean_size": 18.0}, "HSE06 against r²SCAN+rVV10": {"on_each_member's_sign": {"agree": 7, "disagree": 0}, "on_each_pair's_order": {"agree": 15, "disagree": 0, "too_close_to_tell": 6}, "mean_difference": 0.221, "mean_absolute_difference_as_percent_of_the_mean_size": 12.1, "mean_absolute_difference_in_changes_between_members_as_percent_of_their_mean_size": 15.1}}}, {"quantity": "the rise of the vacuum level over the slab's inside, in eV", "methods_and_checks": [{"for": ["1.6 per nm², or 1/4 for each (1×1) cell of the unreconstructed face", "3.1 per nm², or 1/2 for each (1×1) cell of the unreconstructed face", "4.7 per nm², or 3/4 for each (1×1) cell of the unreconstructed face", "6.3 per nm², or 1 for each (1×1) cell of the unreconstructed face"], "about": "r²SCAN+rVV10, on the lowest structures that a search on learned potentials and DFT's relaxations found. A mean or a change counts from the starting surface. RPBE, rev-vdW-DF2 and HSE06 are single points on the r²SCAN+rVV10 structures and lattice, and of those only rev-vdW-DF2 has dispersion. The cell keeps the untreated lattice, so a modified layer can be strained. Energies have no zero-point, thermal or spin–orbit terms, and none is a barrier. Against measurements, r²SCAN+rVV10 overbound atoms on metals by a mean 12% of their bonds (28% for halogens), where RPBE erred by 5%, and its shifts of levels were off by 38%. Both missed our marks. No binding energy was checked on a semiconductor."}, {"for": ["7.8 per nm², or 5/4 for each (1×1) cell of the unreconstructed face", "9.4 per nm², or 3/2 for each (1×1) cell of the unreconstructed face", "12.5 per nm², or 2 for each (1×1) cell of the unreconstructed face"], "about": "r²SCAN+rVV10, on the lowest structures that a search on learned potentials and DFT's relaxations found. A mean or a change counts from the starting surface. RPBE, rev-vdW-DF2 and HSE06 are single points on the r²SCAN+rVV10 structures and lattice, and of those only rev-vdW-DF2 has dispersion. The cell keeps the untreated lattice, so a modified layer can be strained. Energies have no zero-point, thermal or spin–orbit terms, and none is a barrier. Against measurements, r²SCAN+rVV10 overbound atoms on metals by a mean 12% of their bonds (28% for halogens), where RPBE erred by 5%, and its shifts of levels were off by 38%. Both missed our marks. No binding energy was checked on a semiconductor. A rebuilt layer's shift of levels depends on the structure that its search ended in, which all the methods share. In 76 such layers a second search moved it by a mean 22% (0.24 eV) in r²SCAN+rVV10, and by up to 2 eV, with a change of sign. It moved 78 plain overlayers' shifts by a mean 4%, and seven of those by 0.05 to 0.5 eV."}], "members": [{"member": "1.6 per nm², or 1/4 for each (1×1) cell of the unreconstructed face", "r²SCAN+rVV10": 0.46, "RPBE": 0.47, "rev-vdW-DF2": 0.47, "HSE06": 0.5}, {"member": "3.1 per nm², or 1/2 for each (1×1) cell of the unreconstructed face", "r²SCAN+rVV10": 0.74, "RPBE": 0.75, "rev-vdW-DF2": 0.75, "HSE06": 0.81}, {"member": "4.7 per nm², or 3/4 for each (1×1) cell of the unreconstructed face", "r²SCAN+rVV10": 0.94, "RPBE": 0.95, "rev-vdW-DF2": 0.96, "HSE06": 1.04}, {"member": "6.3 per nm², or 1 for each (1×1) cell of the unreconstructed face", "r²SCAN+rVV10": 1.04, "RPBE": 1.06, "rev-vdW-DF2": 1.07, "HSE06": 1.17}, {"member": "7.8 per nm², or 5/4 for each (1×1) cell of the unreconstructed face", "r²SCAN+rVV10": 1.1, "RPBE": 1.12, "rev-vdW-DF2": 1.13, "HSE06": 1.21}, {"member": "9.4 per nm², or 3/2 for each (1×1) cell of the unreconstructed face", "r²SCAN+rVV10": 1.21, "RPBE": 1.22, "rev-vdW-DF2": 1.24, "HSE06": 1.33}, {"member": "12.5 per nm², or 2 for each (1×1) cell of the unreconstructed face", "r²SCAN+rVV10": 1.27, "RPBE": 1.27, "rev-vdW-DF2": 1.29, "HSE06": 1.4}], "agreement": {"margin": 0.03, "all methods": {"on_each_member's_sign": {"agree": 7, "disagree": 0}, "on_each_pair's_order": {"agree": 21, "disagree": 0}}, "RPBE against r²SCAN+rVV10": {"on_each_member's_sign": {"agree": 7, "disagree": 0}, "on_each_pair's_order": {"agree": 21, "disagree": 0}, "mean_difference": 0.0114, "mean_absolute_difference_as_percent_of_the_mean_size": 1.2, "mean_absolute_difference_in_changes_between_members_as_percent_of_their_mean_size": 2.3}, "rev-vdW-DF2 against r²SCAN+rVV10": {"on_each_member's_sign": {"agree": 7, "disagree": 0}, "on_each_pair's_order": {"agree": 21, "disagree": 0}, "mean_difference": 0.0214, "mean_absolute_difference_as_percent_of_the_mean_size": 2.2, "mean_absolute_difference_in_changes_between_members_as_percent_of_their_mean_size": 3.1}, "HSE06 against r²SCAN+rVV10": {"on_each_member's_sign": {"agree": 7, "disagree": 0}, "on_each_pair's_order": {"agree": 21, "disagree": 0}, "mean_difference": 0.1, "mean_absolute_difference_as_percent_of_the_mean_size": 10.4, "mean_absolute_difference_in_changes_between_members_as_percent_of_their_mean_size": 11.6}}}, {"quantity": "the energy to take off GeBr(g), in eV", "methods_and_checks": ["r²SCAN+rVV10. Each value is one local removal from the lowest structure that a search found, with ligands from within 5 Å. What stays behind was only relaxed, so a value is an upper bound, and can jump by several eV between members with the atom that was within reach and how well its hole heals. All the methods share those structures, so their agreement doesn't make such a jump a trend in etching. None has been checked against a measurement. RPBE, rev-vdW-DF2 and HSE06 are single points on the r²SCAN+rVV10 structures and lattice, and of those only rev-vdW-DF2 has dispersion. The cell keeps the untreated lattice, so a modified layer can be strained. Energies have no zero-point, thermal or spin–orbit terms, and none is a barrier."], "members": [{"member": "1.6 per nm², or 1/4 for each (1×1) cell of the unreconstructed face", "note": "Bonds cut: 3 Ge–Ge. It had 1 of its 1 ligand already.", "r²SCAN+rVV10": 4.4, "RPBE": 3.26, "rev-vdW-DF2": 3.75, "HSE06": 4.15}, {"member": "3.1 per nm², or 1/2 for each (1×1) cell of the unreconstructed face", "note": "Bonds cut: 3 Ge–Ge. It had 1 of its 1 ligand already.", "r²SCAN+rVV10": 4.47, "RPBE": 3.15, "rev-vdW-DF2": 3.67, "HSE06": 4.28}, {"member": "4.7 per nm², or 3/4 for each (1×1) cell of the unreconstructed face", "note": "Bonds cut: 3 Ge–Ge. It had 1 of its 1 ligand already. Its own record lists a doubt.", "r²SCAN+rVV10": 4.62, "RPBE": 3.12, "rev-vdW-DF2": 3.67, "HSE06": 4.52}, {"member": "6.3 per nm², or 1 for each (1×1) cell of the unreconstructed face", "note": "Bonds cut: 3 Ge–Ge. It had 1 of its 1 ligand already.", "r²SCAN+rVV10": 4.8, "RPBE": 3.21, "rev-vdW-DF2": 3.96, "HSE06": 4.51}], "agreement": {"margin": 0.03, "all methods": {"on_each_member's_sign": {"agree": 4, "disagree": 0}, "on_each_pair's_order": {"agree": 1, "disagree": 3, "too_close_to_tell": 2}}, "RPBE against r²SCAN+rVV10": {"on_each_member's_sign": {"agree": 4, "disagree": 0}, "on_each_pair's_order": {"agree": 2, "disagree": 3, "too_close_to_tell": 1}, "mean_difference": -1.39, "mean_absolute_difference_as_percent_of_the_mean_size": 30.3, "mean_absolute_difference_in_changes_between_members_as_percent_of_their_mean_size": 113.3}, "rev-vdW-DF2 against r²SCAN+rVV10": {"on_each_member's_sign": {"agree": 4, "disagree": 0}, "on_each_pair's_order": {"agree": 3, "disagree": 2, "too_close_to_tell": 1}, "mean_difference": -0.81, "mean_absolute_difference_as_percent_of_the_mean_size": 17.7, "mean_absolute_difference_in_changes_between_members_as_percent_of_their_mean_size": 69.6}, "HSE06 against r²SCAN+rVV10": {"on_each_member's_sign": {"agree": 4, "disagree": 0}, "on_each_pair's_order": {"agree": 5, "disagree": 0, "too_close_to_tell": 1}, "mean_difference": -0.208, "mean_absolute_difference_as_percent_of_the_mean_size": 4.5, "mean_absolute_difference_in_changes_between_members_as_percent_of_their_mean_size": 46.7}}}, {"quantity": "the energy to take off GeBr₂(g), in eV", "methods_and_checks": ["r²SCAN+rVV10. Each value is one local removal from the lowest structure that a search found, with ligands from within 5 Å. What stays behind was only relaxed, so a value is an upper bound, and can jump by several eV between members with the atom that was within reach and how well its hole heals. All the methods share those structures, so their agreement doesn't make such a jump a trend in etching. None has been checked against a measurement. RPBE, rev-vdW-DF2 and HSE06 are single points on the r²SCAN+rVV10 structures and lattice, and of those only rev-vdW-DF2 has dispersion. The cell keeps the untreated lattice, so a modified layer can be strained. Energies have no zero-point, thermal or spin–orbit terms, and none is a barrier."], "members": [{"member": "1.6 per nm², or 1/4 for each (1×1) cell of the unreconstructed face", "note": "Bonds cut: 3 Ge–Ge and 1 Ge–Br. It had 1 of its 2 ligands, and took 1 from other atoms.", "r²SCAN+rVV10": 3.98, "RPBE": 2.28, "rev-vdW-DF2": 3.03, "HSE06": 3.58}, {"member": "3.1 per nm², or 1/2 for each (1×1) cell of the unreconstructed face", "note": "Bonds cut: 3 Ge–Ge and 1 Ge–Br. It had 1 of its 2 ligands, and took 1 from other atoms.", "r²SCAN+rVV10": 3.84, "RPBE": 2.11, "rev-vdW-DF2": 2.91, "HSE06": 3.34}, {"member": "4.7 per nm², or 3/4 for each (1×1) cell of the unreconstructed face", "note": "Bonds cut: 3 Ge–Ge and 2 Ge–Br. It had none of its 2 ligands, and took 2 from other atoms.", "r²SCAN+rVV10": 3.72, "RPBE": 1.96, "rev-vdW-DF2": 2.83, "HSE06": 3.17}, {"member": "6.3 per nm², or 1 for each (1×1) cell of the unreconstructed face", "note": "Bonds cut: 3 Ge–Ge and 1 Ge–Br. It had 1 of its 2 ligands, and took 1 from other atoms.", "r²SCAN+rVV10": 3.82, "RPBE": 1.63, "rev-vdW-DF2": 2.72, "HSE06": 3.22}, {"member": "7.8 per nm², or 5/4 for each (1×1) cell of the unreconstructed face", "note": "Bonds cut: 3 Ge–Ge and 3 Ge–Br. It had 1 of its 2 ligands, but by the net change it left 1 of those behind, and took 2 from other atoms.", "r²SCAN+rVV10": 0.98, "RPBE": -0.65, "rev-vdW-DF2": 0.52, "HSE06": 0.34}, {"member": "9.4 per nm², or 3/2 for each (1×1) cell of the unreconstructed face", "note": "Bonds cut: 1 Ge–Ge and 1 Ge–Br. It had 2 of its 2 ligands already.", "r²SCAN+rVV10": 0.94, "RPBE": -0.12, "rev-vdW-DF2": 0.66, "HSE06": 0.41}, {"member": "12.5 per nm², or 2 for each (1×1) cell of the unreconstructed face", "note": "Bonds cut: 2 Ge–Ge. It had 2 of its 2 ligands already.", "r²SCAN+rVV10": 1.95, "RPBE": 0.36, "rev-vdW-DF2": 1.46, "HSE06": 1.25}], "agreement": {"margin": 0.03, "all methods": {"on_each_member's_sign": {"agree": 5, "disagree": 2}, "on_each_pair's_order": {"agree": 18, "disagree": 2, "too_close_to_tell": 1}}, "RPBE against r²SCAN+rVV10": {"on_each_member's_sign": {"agree": 5, "disagree": 2}, "on_each_pair's_order": {"agree": 18, "disagree": 2, "too_close_to_tell": 1}, "mean_difference": -1.67, "mean_absolute_difference_as_percent_of_the_mean_size": 60.6, "mean_absolute_difference_in_changes_between_members_as_percent_of_their_mean_size": 22.9}, "rev-vdW-DF2 against r²SCAN+rVV10": {"on_each_member's_sign": {"agree": 7, "disagree": 0}, "on_each_pair's_order": {"agree": 18, "disagree": 2, "too_close_to_tell": 1}, "mean_difference": -0.729, "mean_absolute_difference_as_percent_of_the_mean_size": 26.5, "mean_absolute_difference_in_changes_between_members_as_percent_of_their_mean_size": 23.2}, "HSE06 against r²SCAN+rVV10": {"on_each_member's_sign": {"agree": 7, "disagree": 0}, "on_each_pair's_order": {"agree": 19, "disagree": 1, "too_close_to_tell": 1}, "mean_difference": -0.56, "mean_absolute_difference_as_percent_of_the_mean_size": 20.4, "mean_absolute_difference_in_changes_between_members_as_percent_of_their_mean_size": 7.5}}}, {"quantity": "the energy to take off GeBr₄(g), in eV", "methods_and_checks": ["r²SCAN+rVV10. Each value is one local removal from the lowest structure that a search found, with ligands from within 5 Å. What stays behind was only relaxed, so a value is an upper bound, and can jump by several eV between members with the atom that was within reach and how well its hole heals. All the methods share those structures, so their agreement doesn't make such a jump a trend in etching. None has been checked against a measurement. RPBE, rev-vdW-DF2 and HSE06 are single points on the r²SCAN+rVV10 structures and lattice, and of those only rev-vdW-DF2 has dispersion. The cell keeps the untreated lattice, so a modified layer can be strained. Energies have no zero-point, thermal or spin–orbit terms, and none is a barrier."], "members": [{"member": "4.7 per nm², or 3/4 for each (1×1) cell of the unreconstructed face", "note": "Bonds cut: 3 Ge–Ge and 3 Ge–Br. It had 1 of its 4 ligands, and took 3 from other atoms.", "r²SCAN+rVV10": 5.0, "RPBE": 2.95, "rev-vdW-DF2": 4.1, "HSE06": 4.28}, {"member": "6.3 per nm², or 1 for each (1×1) cell of the unreconstructed face", "note": "Bonds cut: 3 Ge–Ge and 3 Ge–Br. It had 1 of its 4 ligands, and took 3 from other atoms. With the rest in its lowest known form it would be 4.89 eV in r²SCAN+rVV10.", "r²SCAN+rVV10": 5.2, "RPBE": 2.88, "rev-vdW-DF2": 4.24, "HSE06": 4.33}, {"member": "7.8 per nm², or 5/4 for each (1×1) cell of the unreconstructed face", "note": "Bonds cut: 2 Ge–Ge and 2 Ge–Br. It had 2 of its 4 ligands, and took 2 from other atoms. With the rest in its lowest known form it would be 2.08 eV in r²SCAN+rVV10.", "r²SCAN+rVV10": 2.95, "RPBE": 0.64, "rev-vdW-DF2": 2.46, "HSE06": 1.88}, {"member": "9.4 per nm², or 3/2 for each (1×1) cell of the unreconstructed face", "note": "Bonds cut: 1 Ge–Ge and 1 Ge–Br. It had 3 of its 4 ligands, and took 1 from other atoms. With the rest in its lowest known form it would be 0.55 eV in r²SCAN+rVV10.", "r²SCAN+rVV10": 1.86, "RPBE": -0.07, "rev-vdW-DF2": 1.42, "HSE06": 0.94}, {"member": "12.5 per nm², or 2 for each (1×1) cell of the unreconstructed face", "note": "Bonds cut: 2 Ge–Br and 2 Ge–Ge. It had 2 of its 4 ligands, and took 2 from other atoms.", "r²SCAN+rVV10": 2.08, "RPBE": -0.22, "rev-vdW-DF2": 1.69, "HSE06": 0.94}], "agreement": {"margin": 0.03, "all methods": {"on_each_member's_sign": {"agree": 3, "disagree": 2}, "on_each_pair's_order": {"agree": 8, "disagree": 2}}, "RPBE against r²SCAN+rVV10": {"on_each_member's_sign": {"agree": 3, "disagree": 2}, "on_each_pair's_order": {"agree": 8, "disagree": 2}, "mean_difference": -2.18, "mean_absolute_difference_as_percent_of_the_mean_size": 63.8, "mean_absolute_difference_in_changes_between_members_as_percent_of_their_mean_size": 10.8}, "rev-vdW-DF2 against r²SCAN+rVV10": {"on_each_member's_sign": {"agree": 5, "disagree": 0}, "on_each_pair's_order": {"agree": 10, "disagree": 0}, "mean_difference": -0.636, "mean_absolute_difference_as_percent_of_the_mean_size": 18.6, "mean_absolute_difference_in_changes_between_members_as_percent_of_their_mean_size": 16.7}, "HSE06 against r²SCAN+rVV10": {"on_each_member's_sign": {"agree": 5, "disagree": 0}, "on_each_pair's_order": {"agree": 9, "disagree": 0, "too_close_to_tell": 1}, "mean_difference": -0.944, "mean_absolute_difference_as_percent_of_the_mean_size": 27.6, "mean_absolute_difference_in_changes_between_members_as_percent_of_their_mean_size": 10.8}}}]}